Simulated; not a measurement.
{"series": "Crystals in I4/mmm with 1 Ba, 2 Ni and 2 X in the primitive cell: Hall coefficients", "what_changes": "the element X, and at times its site or the structure's type", "about": "These values are gathered from the members' own records, and the series may have further members that aren't given here. A pair of members is compared in the methods that have both. The methods disagree on it if two put it in opposite orders, each by more than any stated margin, and it's otherwise too close to tell if one is within that margin. Signs are counted likewise. A percentage is null where the mean size is within the margin. Agreement between methods doesn't show that they're right.", "quantities": [{"quantity": "the mean weak-field Hall coefficient at 295 K, for equal mean free paths, in 1e-10 m³/C", "methods_and_checks": ["Plane-wave PAW DFT, on perfect crystals at zero pressure, some of which may really be disordered, or stable only at another pressure or temperature. The main method is r²SCAN. Every method takes the main one's 0 K lattice. The transport is semiclassical, and the scattering isn't calculated: all states are assumed to have equal paths. The mean is a third of the Hall tensor's trace, and is negative for electrons. Our Hall coefficients missed their lab check, which was fixed beforehand for equal paths. In 15 nonmagnetic compounds at room temperature, two of them silicides and none an aluminide, the main method's differed from the measured ones by a median 59%, with one sign wrong, and 5 of 14 elements' signs were wrong too. For equal times the compounds' differed by 57%, with no sign wrong. With the phonons' own scattering they differed by 39%, with no sign wrong, in the 14 that gave a value. Most of the measurements are of films or were read off figures, and three doubtful ones were left out. Other studies of three of our worst misses, which we looked for only afterwards, differ from those used by up to tenfold and lie nearer to ours, so these figures may overstate our errors up to twofold."], "members": [{"member": "BaNi2P2 (I4/mmm)", "note": "In HSE06 the program warned of a possible lower state, with a gap or unpaired spins, though true metals can get that warning too. None was searched for. For a field along at least one axis, the Hall coefficient's sign depends on the scattering. In r²SCAN its bands' parts of the mean Hall coefficient for equal paths nearly cancel, so unequal scattering could change even its sign. In r²SCAN its ρλ differs 3.1-fold between directions, so a polycrystal's Hall coefficient can lie far from this mean.", "r²SCAN": -0.58, "PBEsol": -0.503, "LAK": -0.627, "HSE06": -0.713, "r²SCAN with spin–orbit coupling": -0.65}, {"member": "BaNi2Ge2 (I4/mmm)", "note": "In HSE06 the program warned of a possible lower state, with a gap or unpaired spins, though true metals can get that warning too. None was searched for. In r²SCAN its ρλ differs 2.8-fold between directions, so a polycrystal's Hall coefficient can lie far from this mean.", "r²SCAN": 1.36, "PBEsol": 0.328, "LAK": 1.32, "HSE06": 1.24, "r²SCAN with spin–orbit coupling": 1.3}, {"member": "BaNi2As2 (I4/mmm)", "note": "In HSE06 the program warned of a possible lower state, with a gap or unpaired spins, though true metals can get that warning too. None was searched for. For a field along at least one axis, the Hall coefficient's sign depends on the scattering. In r²SCAN its bands' parts of the mean Hall coefficient for equal paths nearly cancel, so unequal scattering could change even its sign. In r²SCAN its ρλ differs 3.3-fold between directions, so a polycrystal's Hall coefficient can lie far from this mean.", "r²SCAN": -0.428, "PBEsol": -0.419, "LAK": -0.431, "HSE06": -0.341, "r²SCAN with spin–orbit coupling": -0.471}], "agreement": {"margin": 0.05, "all methods": {"on_each_member's_sign": {"agree": 3, "disagree": 0}, "on_each_pair's_order": {"agree": 3, "disagree": 0}}, "PBEsol against r²SCAN": {"on_each_member's_sign": {"agree": 3, "disagree": 0}, "on_each_pair's_order": {"agree": 3, "disagree": 0}, "mean_difference": -0.315, "mean_absolute_difference_as_percent_of_the_mean_size": 47.2, "mean_absolute_difference_in_changes_between_members_as_percent_of_their_mean_size": 57.2}, "LAK against r²SCAN": {"on_each_member's_sign": {"agree": 3, "disagree": 0}, "on_each_pair's_order": {"agree": 3, "disagree": 0}, "mean_difference": -0.03, "mean_absolute_difference_as_percent_of_the_mean_size": 3.8, "mean_absolute_difference_in_changes_between_members_as_percent_of_their_mean_size": 2.3}, "HSE06 against r²SCAN": {"on_each_member's_sign": {"agree": 3, "disagree": 0}, "on_each_pair's_order": {"agree": 3, "disagree": 0}, "mean_difference": -0.0553, "mean_absolute_difference_as_percent_of_the_mean_size": 14.4, "mean_absolute_difference_in_changes_between_members_as_percent_of_their_mean_size": 11.3}, "r²SCAN with spin–orbit coupling against r²SCAN": {"on_each_member's_sign": {"agree": 3, "disagree": 0}, "on_each_pair's_order": {"agree": 3, "disagree": 0}, "mean_difference": -0.0577, "mean_absolute_difference_as_percent_of_the_mean_size": 7.3, "mean_absolute_difference_in_changes_between_members_as_percent_of_their_mean_size": 1.4}}}, {"quantity": "the mean weak-field Hall coefficient at 295 K, for equal relaxation times, in 1e-10 m³/C", "methods_and_checks": ["Plane-wave PAW DFT, on perfect crystals at zero pressure, some of which may really be disordered, or stable only at another pressure or temperature. The main method is r²SCAN. Every method takes the main one's 0 K lattice. The transport is semiclassical, and the scattering isn't calculated: all states are assumed to have equal times. The mean is a third of the Hall tensor's trace, and is negative for electrons. Our Hall coefficients missed their lab check, which was fixed beforehand for equal paths. In 15 nonmagnetic compounds at room temperature, two of them silicides and none an aluminide, the main method's differed from the measured ones by a median 59%, with one sign wrong, and 5 of 14 elements' signs were wrong too. For equal times the compounds' differed by 57%, with no sign wrong. With the phonons' own scattering they differed by 39%, with no sign wrong, in the 14 that gave a value. Most of the measurements are of films or were read off figures, and three doubtful ones were left out. Other studies of three of our worst misses, which we looked for only afterwards, differ from those used by up to tenfold and lie nearer to ours, so these figures may overstate our errors up to twofold."], "members": [{"member": "BaNi2P2 (I4/mmm)", "note": "In HSE06 the program warned of a possible lower state, with a gap or unpaired spins, though true metals can get that warning too. None was searched for. For a field along at least one axis, the Hall coefficient's sign depends on the scattering. In r²SCAN its bands' parts of the mean Hall coefficient for equal paths nearly cancel, so unequal scattering could change even its sign. In r²SCAN its ρλ differs 3.1-fold between directions, so a polycrystal's Hall coefficient can lie far from this mean.", "r²SCAN": -0.6, "PBEsol": -0.596, "LAK": -0.601, "HSE06": -0.578, "r²SCAN with spin–orbit coupling": -0.613}, {"member": "BaNi2Ge2 (I4/mmm)", "note": "In HSE06 the program warned of a possible lower state, with a gap or unpaired spins, though true metals can get that warning too. None was searched for. In r²SCAN its ρλ differs 2.8-fold between directions, so a polycrystal's Hall coefficient can lie far from this mean.", "r²SCAN": 1.52, "PBEsol": 1.32, "LAK": 1.61, "HSE06": 1.53, "r²SCAN with spin–orbit coupling": 1.45}, {"member": "BaNi2As2 (I4/mmm)", "note": "In HSE06 the program warned of a possible lower state, with a gap or unpaired spins, though true metals can get that warning too. None was searched for. For a field along at least one axis, the Hall coefficient's sign depends on the scattering. In r²SCAN its bands' parts of the mean Hall coefficient for equal paths nearly cancel, so unequal scattering could change even its sign. In r²SCAN its ρλ differs 3.3-fold between directions, so a polycrystal's Hall coefficient can lie far from this mean.", "r²SCAN": -0.49, "PBEsol": -0.573, "LAK": -0.424, "HSE06": -0.364, "r²SCAN with spin–orbit coupling": -0.477}], "agreement": {"margin": 0.05, "all methods": {"on_each_member's_sign": {"agree": 3, "disagree": 0}, "on_each_pair's_order": {"agree": 2, "disagree": 0, "too_close_to_tell": 1}}, "PBEsol against r²SCAN": {"on_each_member's_sign": {"agree": 3, "disagree": 0}, "on_each_pair's_order": {"agree": 2, "disagree": 0, "too_close_to_tell": 1}, "mean_difference": -0.093, "mean_absolute_difference_as_percent_of_the_mean_size": 11.0, "mean_absolute_difference_in_changes_between_members_as_percent_of_their_mean_size": 9.6}, "LAK against r²SCAN": {"on_each_member's_sign": {"agree": 3, "disagree": 0}, "on_each_pair's_order": {"agree": 3, "disagree": 0}, "mean_difference": 0.0517, "mean_absolute_difference_as_percent_of_the_mean_size": 6.0, "mean_absolute_difference_in_changes_between_members_as_percent_of_their_mean_size": 4.3}, "HSE06 against r²SCAN": {"on_each_member's_sign": {"agree": 3, "disagree": 0}, "on_each_pair's_order": {"agree": 3, "disagree": 0}, "mean_difference": 0.0527, "mean_absolute_difference_as_percent_of_the_mean_size": 6.1, "mean_absolute_difference_in_changes_between_members_as_percent_of_their_mean_size": 5.5}, "r²SCAN with spin–orbit coupling against r²SCAN": {"on_each_member's_sign": {"agree": 3, "disagree": 0}, "on_each_pair's_order": {"agree": 3, "disagree": 0}, "mean_difference": -0.0233, "mean_absolute_difference_as_percent_of_the_mean_size": 3.7, "mean_absolute_difference_in_changes_between_members_as_percent_of_their_mean_size": 3.9}}}, {"quantity": "the transverse magnetoresistance at 295 K, in 10 T and for a path of 10 nm, in %", "methods_and_checks": ["Plane-wave PAW DFT, on perfect crystals at zero pressure, some of which may really be disordered, or stable only at another pressure or temperature. The main method is r²SCAN. Every method takes the main one's 0 K lattice. The transport is semiclassical, and the scattering isn't calculated: all states are assumed to have equal paths. It's a mean over three axes at right angles, and has no lab check."], "members": [{"member": "BaNi2P2 (I4/mmm)", "note": "In HSE06 the program warned of a possible lower state, with a gap or unpaired spins, though true metals can get that warning too. None was searched for.", "r²SCAN": 0.96, "PBEsol": 0.93, "LAK": 0.96, "HSE06": 0.95, "r²SCAN with spin–orbit coupling": 0.74}, {"member": "BaNi2Ge2 (I4/mmm)", "note": "In HSE06 the program warned of a possible lower state, with a gap or unpaired spins, though true metals can get that warning too. None was searched for.", "r²SCAN": 0.93, "PBEsol": 1.1, "LAK": 0.95, "HSE06": 0.92, "r²SCAN with spin–orbit coupling": 0.84}, {"member": "BaNi2As2 (I4/mmm)", "note": "In HSE06 the program warned of a possible lower state, with a gap or unpaired spins, though true metals can get that warning too. None was searched for.", "r²SCAN": 1.1, "PBEsol": 1.1, "LAK": 1.1, "HSE06": 1.1, "r²SCAN with spin–orbit coupling": 0.95}], "agreement": {"margin": 0.01, "all methods": {"on_each_member's_sign": {"agree": 3, "disagree": 0}, "on_each_pair's_order": {"agree": 1, "disagree": 1, "too_close_to_tell": 1}}, "PBEsol against r²SCAN": {"on_each_member's_sign": {"agree": 3, "disagree": 0}, "on_each_pair's_order": {"agree": 1, "disagree": 1, "too_close_to_tell": 1}, "mean_difference": 0.0467, "mean_absolute_difference_as_percent_of_the_mean_size": 6.7, "mean_absolute_difference_in_changes_between_members_as_percent_of_their_mean_size": 117.6}, "LAK against r²SCAN": {"on_each_member's_sign": {"agree": 3, "disagree": 0}, "on_each_pair's_order": {"agree": 2, "disagree": 0, "too_close_to_tell": 1}, "mean_difference": 0.00667, "mean_absolute_difference_as_percent_of_the_mean_size": 0.7, "mean_absolute_difference_in_changes_between_members_as_percent_of_their_mean_size": 11.8}, "HSE06 against r²SCAN": {"on_each_member's_sign": {"agree": 3, "disagree": 0}, "on_each_pair's_order": {"agree": 3, "disagree": 0}, "mean_difference": -0.00667, "mean_absolute_difference_as_percent_of_the_mean_size": 0.7, "mean_absolute_difference_in_changes_between_members_as_percent_of_their_mean_size": 5.9}, "r²SCAN with spin–orbit coupling against r²SCAN": {"on_each_member's_sign": {"agree": 3, "disagree": 0}, "on_each_pair's_order": {"agree": 2, "disagree": 1}, "mean_difference": -0.153, "mean_absolute_difference_as_percent_of_the_mean_size": 15.4, "mean_absolute_difference_in_changes_between_members_as_percent_of_their_mean_size": 76.5}}}]}